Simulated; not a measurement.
{"formula": "YAuSb2", "space_group": "P4/nmm", "property": "plasma frequency and Fermi velocity", "method": {"name": "r²SCAN", "program": "The DFT code and BoltzTraP2 26.3.1", "known_error": "In our tests on 28 metals, its plasma frequencies missed the measured ones by 13% in the median and were mostly too high, most of all in the magnets Fe and FeSn, at 1.7 and 2.6 times the measured."}, "notes": ["BoltzTraP2 interpolated the bands from 660 irreducible k-points. The sums over the Fermi surface are at 300 K, without spin–orbit coupling. The plasma frequency is Drude's, unscreened. All electrons are taken to have one mean free path λ, which isn't calculated. Correlations that make electrons heavier are left out."], "structure": {"origin_choice": 2, "cell": {"a": 4.354, "c": 10.23}, "sites": [["Y", "2c", 0.25, 0.25, 0.2563], ["Au", "2a", 0.75, 0.25, 0], ["Sb", "2b", 0.75, 0.25, 0.5], ["Sb", "2c", 0.25, 0.25, 0.8176]], "relaxed_in": "r²SCAN", "starting_structure": "a calculated one from the Alexandria database"}, "values": {"plasma_frequency_eV": 4.78, "rms_fermi_velocity_1e5_m_per_s": 8.05, "resistivity_times_mean_free_path_1e-16_ohm_m2": 20.1, "lowest_plasma_frequency_eV": 2.73, "highest_plasma_frequency_eV": 5.53, "resistivity_times_mean_free_path_along_best_axis_1e-16_ohm_m2": 16.2, "resistivity_times_mean_free_path_along_worst_axis_1e-16_ohm_m2": 38.8}, "ground_state": {"method": "r²SCAN", "program": "dft", "energy_above_hull_meV_per_atom": 65, "magnetic_order": "none"}, "notes_on_the_results": {"notes": ["The plasma frequency is 5.53 eV in the ab plane and 2.73 along c, with a root mean square of 4.78. On their own k-mesh, these sums have 0.33 states per eV and atom at the Fermi level.", "The resistivity times λ is 16.2 × 10⁻¹⁶ Ω m² in the ab plane and 38.8 along c, with a harmonic mean of 20.1."]}, "run_times": {"this_property": ["r²SCAN single point with band energies, 2 runs (8 atoms, 256 k-points): 21 s (bands at 50 k-points) and 28 s (bands at 115 k-points) on 4 vCPUs (AMD EPYC).", "r²SCAN single point with band energies, 5 runs (8 atoms, 256 k-points): from 10 s (bands at 276 k-points) to 15 s (bands at 660 k-points) on 16 vCPUs (AMD EPYC), summing to 66 s.", "BoltzTraP2, band interpolation and Boltzmann transport, 4 runs (8 atoms, 5 bands): from 6 s (50 irreducible k-points) to 9 s (660 irreducible k-points) on 4 vCPUs (AMD EPYC), summing to 30 s.", "Together these used 23 vCPU-minutes."]}}